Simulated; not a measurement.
{"series": "N2H4* + Cl* → NH2NH* + HCl* on Ru(0001)", "what_changes": "the layer that covers the face", "about": "These values are gathered from the members' own records, and the series may have further members that aren't given here. A pair of members is compared in the methods that have both. The methods disagree on it if two put it in opposite orders, each by more than any stated margin, and it's otherwise too close to tell if one is within that margin. Signs are counted likewise. A percentage is null where the mean size is within the margin. Agreement between methods doesn't show that they're right.", "quantities": [{"quantity": "the top above the reactants, in eV", "methods_and_checks": ["Plane-wave PAW DFT. rev-vdW-DF2 made the structures and vibrations, from starts that learned potentials proposed, and r²SCAN+rVV10, optB88-vdW and RPBE are single points on those structures. optB88-vdW is close kin to rev-vdW-DF2, so their agreement shows little. RPBE has no dispersion, so it binds large fragments too weakly, to the slab and to each other. A star marks what is adsorbed. Energies are electronic, with no zero-point energy unless they say so. PET-MAD ran with D3 dispersion. A covered cell keeps its whole layer, and no barrier to getting through that is counted. Against 15 barriers of small molecules on Ru, Rh, Ir and NiAl, derived from measurements (three are those of functionals that match molecular beams, one of them RPBE), the mean absolute error was 0.41 eV (46% of the mean size) in rev-vdW-DF2, 0.50 (55%) in r²SCAN+rVV10, 0.35 (39%) in optB88-vdW and 0.16 (18%) in RPBE. On average rev-vdW-DF2 put the 7 from the gas 0.56 eV (77%) too low, the 5 splittings on the surface 0.29 eV (31%) too low and the 3 recombinations 0.28 eV (22%) too high. In rev-vdW-DF2, 29 differences between them of over 0.2 eV (0.87 on average) were 58% off, and 86% had the right sign. So rev-vdW-DF2 missed our pass mark (0.2 eV and 25%, with differences under 50% off and 85% right in sign). RPBE met it. Trends between faces are barely tested. No measured case had a halogen, a precursor or a large ligand, or was on Mo or a silicide. That check is of clean faces. Among spectators only two values were checked, water's binding among O on Ru and CO's barrier to burning among O on Rh (with 0.44 of a layer, against the measured 0.5), and the mean absolute error was 0.18 eV (20% of the mean size) in rev-vdW-DF2, 0.33 (37%) in r²SCAN+rVV10, 0.18 (21%) in optB88-vdW and 0.27 (30%) in RPBE. These are too few for a pass."], "members": [{"member": "Cl*, 6 in the cell, or 5.9 a nm²", "rev-vdW-DF2": 1.8, "r²SCAN+rVV10": 1.93, "optB88-vdW": 1.85, "RPBE": 1.75}, {"member": "Cl*, 7 in the cell, or 6.9 a nm²", "note": "Its own record lists doubts.", "rev-vdW-DF2": 1.51, "r²SCAN+rVV10": 1.72, "optB88-vdW": 1.47, "RPBE": 1.0}], "agreement": {"margin": 0.05, "all methods but RPBE": {"on_each_member's_sign": {"agree": 2, "disagree": 0}, "on_each_pair's_order": {"agree": 1, "disagree": 0}}, "all methods": {"on_each_member's_sign": {"agree": 2, "disagree": 0}, "on_each_pair's_order": {"agree": 1, "disagree": 0}}, "r²SCAN+rVV10 against rev-vdW-DF2": {"on_each_member's_sign": {"agree": 2, "disagree": 0}, "on_each_pair's_order": {"agree": 1, "disagree": 0}, "mean_difference": 0.17, "mean_absolute_difference_as_percent_of_the_mean_size": 10.3, "mean_absolute_difference_in_changes_between_members_as_percent_of_their_mean_size": 27.6}, "optB88-vdW against rev-vdW-DF2": {"on_each_member's_sign": {"agree": 2, "disagree": 0}, "on_each_pair's_order": {"agree": 1, "disagree": 0}, "mean_difference": 0.005, "mean_absolute_difference_as_percent_of_the_mean_size": 2.7, "mean_absolute_difference_in_changes_between_members_as_percent_of_their_mean_size": 31.0}, "RPBE against rev-vdW-DF2": {"on_each_member's_sign": {"agree": 2, "disagree": 0}, "on_each_pair's_order": {"agree": 1, "disagree": 0}, "mean_difference": -0.28, "mean_absolute_difference_as_percent_of_the_mean_size": 16.9, "mean_absolute_difference_in_changes_between_members_as_percent_of_their_mean_size": 158.6}}}]}